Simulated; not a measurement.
{"formula": "C11H15N5O6", "space_group": "P2_1", "property": "orbital make-up of the electronic states", "method": {"name": "r²SCAN+rVV10, with Löwdin's projections of the states", "program": "our DFT code", "known_error": "In our tests on 61 crystals, our DFT code and VASP agreed within 0.05 eV on a centre and 1 point on a share nine times in ten, but another choice of orbitals often changes a share by 10 to 60% of itself, and typically moves a centre by 0.1 eV, or by 0.3 for an early metal's d and 0.7 for a metal's p."}, "notes": ["Our DFT code projects the states on free atoms' orbitals, made orthogonal by Löwdin's method, and our own script averages over energy, so counts and shares are approximate.", "A shell's centre is the mean energy of the middle 80% of its filled states, over all its element's atoms, and its marks are the means around their 10% and 90% points. Its count includes its share of the bonds, so a formally empty shell has one too.", "Energies are from the valence-band top, and states are counted down to −12 eV. A shell may have gaps between its marks, so its centre is a mean and needn't be a level. Weight in a distant band can pull a mark far out, and the centre too.", "The shares of the highest filled and the lowest empty state are means over any states that are degenerate with them. Those within 0.3 eV can differ, since a flatter band nearby can outweigh that state.", "The rest of the states lies in shells that aren't named, such as most elements' outer s, or in no orbital, as between the atoms.", "The remaining notes are on the crystal's structure and ground state.", "In a crystal of molecules, the gap in r²SCAN+rVV10 was typically 35 to 45% narrower than by G₀W₀ in our tests."], "caution": "Some of these results are doubtful; see the notes after them.", "values": {"filled_shells": {"C 2p": {"electrons_per_atom": 2.5, "centre_eV": -5.86, "lower_mark_eV": -10.1, "upper_mark_eV": -1.7}, "H 1s": {"electrons_per_atom": 0.6, "centre_eV": -6.49, "lower_mark_eV": -10.1, "upper_mark_eV": -2.8}, "O 2p": {"electrons_per_atom": 4.6, "centre_eV": -4.31, "lower_mark_eV": -8.7, "upper_mark_eV": -1.5}, "N 2p": {"electrons_per_atom": 3.2, "centre_eV": -5.25, "lower_mark_eV": -9.7, "upper_mark_eV": -1.3}}, "shares_within_0.3_eV_of_the_valence_band_top_percent": {"C 2p": 49, "N 2p": 38, "O 2p": 11, "the rest": 2}, "shares_within_0.3_eV_of_the_conduction_band_bottom_percent": {"O 2p": 38, "N 2p": 35, "C 2p": 23, "the rest": 3}, "shares_of_the_highest_filled_state_percent": {"C 2p": 54, "N 2p": 35, "O 2p": 10, "the rest": 2}, "shares_of_the_lowest_empty_state_percent": {"O 2p": 38, "N 2p": 35, "C 2p": 24, "the rest": 3}}, "structure": {"cell": {"a": 4.638, "b": 7.373, "c": 18.569, "beta": 95.08}, "sites": [["C", "2a", 0.0103, 0, 0.3402], ["C", "2a", 0.011, 0.1425, 0.1618], ["C", "2a", 0.0515, 0.0691, 0.6572], ["C", "2a", 0.0794, 0.4159, 0.0956], ["C", "2a", 0.1462, 0.8712, 0.3969], ["C", "2a", 0.1658, 0.3068, 0.1553], ["C", "2a", 0.1834, 0.9587, 0.2762], ["C", "2a", 0.1954, 0.3776, 0.821], ["C", "2a", 0.1975, 0.703, 0.3515], ["C", "2a", 0.21, 0.6032, 0.8923], ["C", "2a", 0.2804, 0.7228, 0.9507], ["H", "2a", 0.0076, 0.8418, 0.4401], ["H", "2a", -0.0114, 0.472, 0.3003], ["H", "2a", 0.0217, 0.1422, 0.3561], ["H", "2a", 0.0955, 0.4131, 0.423], ["H", "2a", 0.1915, 0.5438, 0.091], ["H", "2a", 0.2161, 0.4635, 0.6729], ["H", "2a", 0.2543, 0.138, 0.6742], ["H", "2a", 0.2354, 0.2497, 0.7955], ["H", "2a", 0.38, 0.0384, 0.2768], ["H", "2a", 0.3922, 0.6325, 0.3742], ["H", "2a", 0.4012, 0.8557, 0.577], ["H", "2a", 0.3812, 0.0751, -0.0014], ["H", "2a", 0.43, 0.173, 0.4379], ["H", "2a", 0.4809, 0.8828, 0.4707], ["H", "2a", 0.4678, 0.2783, 0.9565], ["O", "2a", 0.0856, 0.9791, 0.5905], ["O", "2a", 0.251, 0.7708, 0.2809], ["O", "2a", 0.4162, 0.9468, 0.4253], ["O", "2a", 0.4245, 0.3125, 0.2666], ["O", "2a", 0.432, 0.3059, 0.4457], ["O", "2a", 0.4496, 0.9948, 0.8169], ["N", "2a", 0.0172, 0.9935, 0.2068], ["N", "2a", 0.1307, 0.8794, 0.9551], ["N", "2a", 0.335, 0.4384, 0.8804], ["N", "2a", 0.3926, 0.3746, 0.2041], ["N", "2a", 0.4916, 0.6882, 0.0018]], "relaxed_in": "r²SCAN+rVV10", "starting_structure": "a measured one from the Crystallography Open Database"}, "ground_state": {"method": "r²SCAN+rVV10", "program": "our DFT code", "energy_above_hull_meV_per_atom": 288, "magnetic_order": "none"}, "notes_on_the_results": {"notes": ["What a shell has below the lowest energy that is counted, as in the 2s bands of N, O and F, is left out, so its count can be short. That limit may run through a band here, so the marks and centres of C 2p and H 1s may depend on it.", "The remaining notes are on the crystal's structure and ground state.", "Its volume ends 6% smaller than in the measured structure from which it began. The calculation leaves out thermal and zero-point expansion."]}, "run_times": {"this_property": ["Our DFT code, r²SCAN+rVV10 single point with density of states (74 atoms, 72 k-points, 288-point k-mesh for the density of states): 2.7 min on 16 vCPUs (AMD EPYC)."]}}